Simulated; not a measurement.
{"material": "amorphous SiO₂/largely crystalline HfO₂ with an oxide layer of 75% Ag and 25% B", "family": "dipole layers between amorphous silica and largely crystalline hafnia", "design": {"dopant": "B", "codopant": "Ag", "share": 75}, "added_cations_1e14_per_cm2": {"Ag": 5.44, "B": 1.81}, "method": "Learned potentials made this structure. NEP89 quenched the two films, and PET-MAD relaxed them, and then, with every mass set to 25 u, melted the middle of the stack at 5000 K, held it at 3200 K for 4.5 ps, cooled it to 1400 K in 9 ps and then to 100 K, and relaxed it. r²SCAN at 500 eV (PAW, Γ point, dipole correction) then relaxed it for up to 12 steps, towards 0.12 eV/Å. Atoms tagged 0 stayed where the potentials put them, and those tagged 2 moved as one body. The undoped stacks' and crystalline oxides' values were calculated beforehand in the DFT code, with the same PAW files. A threshold shift is the vacuum step of a blank, which is the same stack with a layer of HfO₂, less this stack's.", "check_against_measurements": "This method missed its check: for six elements, differences between mean shifts were 0.32 V off, where 0.25 was allowed and predicting no change gives 0.44. That supports a large change's direction, and not its size. The other quantities are unchecked. No measured shift was compared for Ag. No measured shift was compared for B.", "limits": "There is no silicon channel, gate metal or fixed charge, and the layer was put at the interface by hand. The potentials have no explicit long-range electrostatics. PET-MAD's energies favour large dipoles more than r²SCAN's do, so it probably exaggerates differences between layers. The slab's free faces can set its gap. The melt's height is fixed by an assumed volume for each oxide, which the added thickness mostly repeats.", "note": "This is one small glass. Its step scatters from glass to glass by 0.6 to 1.2 V, depending on the layer, so only the mean of many is a prediction. A state's shares are as the DFT code divides it among the atoms, and another division would give other shares.", "zero_of_the_shifts": "The blank only adds HfO₂ to HfO₂, which should shift nothing, yet its vacuum step lies 0.26 ± 0.05 V from that of the stack with no layer, for an unknown cause. So the zero of these shifts is unsure by about that much, and those from the blank were mostly more negative than the measured ones.", "threshold_shift_of_all_cells_V": {"mean": -0.777, "standard_error": 0.094, "cells": 124, "mean_from_the_stack_with_no_layer": -0.51}, "r2SCAN": {"vacuum_step_hafnia_less_silica_eV": 0.605, "slab_gap_eV": 2.582, "highest_filled_state_shares": {"O": 0.4, "Si": 0.0, "Hf": 0.03, "B": 0.0, "Ag": 0.57}, "lowest_empty_state_shares": {"O": 0.47, "Si": 0.07, "Hf": 0.02, "B": 0.0, "Ag": 0.45}, "threshold_shift_V": -2.0, "largest_force_left_eV_per_angstrom": 0.119, "dopants": {"Ag": {"effective_coordination_number": 3.39, "oxygen_bond_angstrom": 2.343, "share_of_its_oxygens_on_Si": 0.11, "share_of_its_oxygens_on_Hf": 0.89}, "B": {"effective_coordination_number": 2.96, "oxygen_bond_angstrom": 1.379, "share_of_its_oxygens_on_Si": 0.17, "share_of_its_oxygens_on_Hf": 0.83}}, "Si_O_Si_bridges": 46, "oxygens_on_one_Si": 4, "O_O_bonds": 0}, "structure_from_the_learned_potentials": {"cell_angstrom": [10.5, 10.5, 29.0], "elements": "O O Si O Si O O O O O Si Si O O O O O O O Si O O Si O O O O O Si O O O O Si O Si O Si O O Si O O O Si O O O Si O Si Si Si Si Si O O O O O O O O O Si Si Si Si O Si O Si O O O Hf O O O O O O O Hf Hf O O O O O Hf Hf O O O O O O Hf Hf O O Hf O Hf O O Hf Hf O Hf Hf O O Hf O Hf O O Hf O O O O O O Hf O Hf O O Hf O O O Hf O Hf Hf O O Hf Hf O B O Ag O B Ag Ag Ag Ag O O Ag O O", "tags": "11101100100001111100010011001010101110101001101101000000001100000111111121221212111222211121221111211111122112211222122221212222112211121122211211111111111111", "positions_angstrom": [[2.006, 3.458, 12.174], [10.201, 4.682, 9.651], [1.364, 0.751, 9.442], [2.556, 7.418, 8.85], [1.251, 2.375, 13.133], [7.048, 10.005, 15.123], [2.048, 0.667, 8.024], [3.734, 3.728, 6.09], [1.253, 9.667, 9.995], [0.396, 8.59, 7.806], [4.088, 7.032, 8.5], [5.14, 9.681, 6.971], [4.251, 5.845, 7.413], [2.473, 1.494, 10.342], [3.982, 10.093, 11.313], [7.956, 3.878, 12.594], [0.149, 7.35, 10.041], [0.77, 5.68, 11.86], [7.866, 5.01, 7.701], [4.957, 4.532, 6.774], [5.914, 10.472, 8.173], [8.308, 10.424, 9.359], [1.022, 4.642, 8.664], [4.654, 8.32, 7.71], [4.371, 1.93, 12.346], [6.258, 8.983, 10.296], [7.579, 8.41, 8.002], [7.849, 2.363, 8.44], [8.605, 2.388, 12.486], [9.134, 9.117, 5.929], [10.186, 2.396, 12.755], [1.551, 3.405, 7.752], [7.117, 4.257, 10.07], [1.189, 8.236, 9.154], [6.313, 10.067, 12.629], [10.153, 5.952, 10.713], [4.845, 7.864, 12.184], [7.139, 3.821, 8.52], [3.467, 5.641, 11.925], [9.204, 5.132, 5.558], [2.136, 4.877, 11.448], [6.347, 9.361, 5.896], [3.873, 10.435, 6.298], [2.198, 4.836, 9.794], [5.363, 9.288, 11.622], [7.524, 7.031, 5.815], [6.117, 5.637, 12.022], [10.392, 1.448, 9.373], [2.306, 0.413, 6.44], [1.944, 0.918, 12.725], [7.704, 5.474, 6.152], [7.001, 9.549, 8.996], [0.225, 5.644, 5.946], [2.143, 3.384, 6.21], [7.676, 8.526, 6.376], [5.615, 3.677, 7.991], [6.231, 4.824, 5.746], [2.024, 1.841, 5.706], [4.839, 6.592, 9.857], [8.361, 1.906, 10.974], [0.423, 7.21, 5.49], [0.58, 5.734, 7.539], [1.295, 9.807, 5.774], [1.266, 4.502, 5.381], [0.193, 8.676, 6.214], [4.805, 6.417, 11.48], [7.463, 4.949, 11.47], [8.75, 1.465, 9.488], [8.653, 6.056, 11.28], [7.57, 10.29, 13.644], [8.227, 5.205, 16.168], [3.23, 0.976, 11.694], [9.192, 6.86, 21.784], [2.205, 1.073, 17.018], [7.442, 9.613, 23.558], [5.695, 8.324, 23.178], [4.699, 1.986, 17.13], [2.196, 4.34, 21.595], [2.294, 2.919, 19.151], [3.946, 1.93, 23.617], [0.148, 4.419, 17.384], [4.353, 1.001, 14.597], [0.839, 7.578, 16.076], [9.198, 3.081, 23.182], [0.444, 0.496, 22.084], [5.7, 4.332, 21.598], [0.448, 1.93, 23.611], [6.523, 6.409, 17.39], [5.307, 4.34, 18.63], [7.37, 0.472, 20.057], [9.193, 8.325, 23.177], [8.862, 7.719, 19.691], [3.939, 9.614, 23.552], [7.443, 7.172, 23.605], [3.879, 5.88, 20.023], [7.139, 2.863, 16.36], [4.046, 0.526, 19.874], [2.337, 6.369, 18.171], [7.444, 5.741, 22.078], [5.58, 0.312, 16.176], [6.737, 0.597, 17.834], [4.432, 3.293, 14.329], [5.666, 9.858, 19.278], [9.632, 1.353, 17.022], [9.087, 3.253, 16.878], [3.941, 7.174, 23.604], [3.944, 4.37, 23.55], [3.274, 4.491, 18.574], [3.096, 2.527, 15.871], [0.44, 9.615, 23.549], [3.942, 5.743, 22.078], [5.806, 6.518, 19.28], [6.941, 8.298, 19.393], [7.448, 1.928, 23.619], [3.945, 0.496, 22.09], [0.446, 4.371, 23.546], [0.393, 6.346, 17.549], [5.698, 9.583, 21.6], [2.195, 6.863, 21.78], [5.698, 3.078, 23.185], [2.197, 1.61, 21.796], [7.895, 1.403, 13.53], [5.694, 6.856, 21.788], [4.43, 8.175, 19.522], [2.192, 9.586, 21.594], [9.196, 4.335, 21.595], [2.197, 3.082, 23.18], [5.697, 1.607, 21.803], [2.233, 0.863, 18.976], [9.382, 9.292, 18.614], [9.195, 1.611, 21.798], [7.446, 0.493, 22.091], [0.334, 0.899, 19.837], [7.572, 5.976, 20.026], [4.783, 9.47, 17.279], [2.193, 8.326, 23.174], [1.948, 9.307, 18.751], [6.328, 2.686, 18.107], [0.443, 5.745, 22.073], [7.449, 4.369, 23.553], [9.188, 9.586, 21.598], [9.027, 0.687, 18.871], [2.487, 7.721, 19.71], [0.444, 7.175, 23.6], [4.477, 2.091, 13.721], [8.841, 9.374, 13.261], [0.499, 10.044, 16.606], [0.329, 6.882, 19.668], [7.817, 6.121, 17.086], [10.046, 8.378, 14.671], [2.911, 8.49, 16.597], [0.149, 3.473, 19.941], [10.29, 9.573, 11.74], [1.457, 2.643, 14.678], [3.108, 4.282, 16.649], [6.236, 4.527, 14.965], [8.861, 6.763, 17.826], [8.345, 2.898, 18.687]]}, "structure_after_r2SCAN": {"cell_angstrom": [10.5, 10.5, 29.0], "elements": "O O Si O Si O O O O O Si Si O O O O O O O Si O O Si O O O O O Si O O O O Si O Si O Si O O Si O O O Si O O O Si O Si Si Si Si Si O O O O O O O O O Si Si Si Si O Si O Si O O O Hf O O O O O O O Hf Hf O O O O O Hf Hf O O O O O O Hf Hf O O Hf O Hf O O Hf Hf O Hf Hf O O Hf O Hf O O Hf O O O O O O Hf O Hf O O Hf O O O Hf O Hf Hf O O Hf Hf O B O Ag O B Ag Ag Ag Ag O O Ag O O", "tags": "11101100100001111100010011001010101110101001101101000000001100000111111121221212111222211121221111211111122112211222122221212222112211121122211211111111111111", "positions_angstrom": [[1.961, 3.47, 12.133], [10.195, 4.676, 9.639], [1.39, 0.746, 9.462], [2.556, 7.418, 8.85], [1.264, 2.43, 13.187], [7.067, 10.198, 15.222], [2.048, 0.667, 8.024], [3.734, 3.728, 6.09], [1.282, 9.661, 9.998], [0.396, 8.59, 7.806], [4.088, 7.032, 8.5], [5.14, 9.681, 6.971], [4.251, 5.845, 7.413], [2.491, 1.488, 10.367], [4.037, 10.184, 11.384], [8.038, 3.949, 12.551], [0.149, 7.346, 10.015], [0.741, 5.693, 11.843], [7.866, 5.01, 7.701], [4.957, 4.532, 6.774], [5.914, 10.472, 8.173], [8.303, 10.438, 9.343], [1.022, 4.642, 8.664], [4.654, 8.32, 7.71], [4.345, 2.064, 12.403], [6.26, 9.023, 10.314], [7.579, 8.41, 8.002], [7.849, 2.363, 8.44], [8.62, 2.437, 12.499], [9.134, 9.117, 5.929], [10.184, 2.374, 12.858], [1.551, 3.405, 7.752], [7.108, 4.262, 10.063], [1.189, 8.236, 9.154], [6.337, 10.015, 12.713], [10.135, 5.962, 10.689], [4.818, 7.885, 12.162], [7.139, 3.821, 8.52], [3.444, 5.673, 11.906], [9.204, 5.132, 5.558], [2.115, 4.898, 11.445], [6.347, 9.361, 5.896], [3.873, 10.435, 6.298], [2.191, 4.848, 9.787], [5.383, 9.316, 11.663], [7.524, 7.031, 5.815], [6.111, 5.658, 11.997], [10.412, 1.435, 9.359], [2.306, 0.413, 6.44], [1.954, 0.965, 12.771], [7.704, 5.474, 6.152], [7.001, 9.549, 8.996], [0.225, 5.644, 5.946], [2.143, 3.384, 6.21], [7.676, 8.526, 6.376], [5.615, 3.677, 7.991], [6.231, 4.824, 5.746], [2.024, 1.841, 5.706], [4.846, 6.598, 9.848], [8.429, 1.928, 10.982], [0.423, 7.21, 5.49], [0.58, 5.734, 7.539], [1.295, 9.807, 5.774], [1.266, 4.502, 5.381], [0.193, 8.676, 6.214], [4.795, 6.433, 11.474], [7.462, 4.983, 11.451], [8.767, 1.47, 9.495], [8.624, 6.108, 11.206], [7.559, 10.398, 13.722], [8.349, 5.726, 16.372], [3.258, 1.055, 11.759], [9.232, 7.366, 21.939], [2.262, 1.528, 17.182], [7.482, 10.118, 23.712], [5.735, 8.83, 23.333], [4.802, 2.395, 17.115], [2.237, 4.846, 21.749], [2.401, 3.399, 19.285], [3.986, 2.436, 23.771], [0.23, 4.908, 17.627], [4.43, 1.244, 14.683], [0.884, 8.031, 16.221], [9.239, 3.587, 23.337], [0.484, 1.002, 22.238], [5.74, 4.838, 21.752], [0.488, 2.436, 23.766], [6.579, 6.882, 17.545], [5.319, 4.774, 18.708], [7.376, 1.007, 20.198], [9.233, 8.83, 23.331], [8.907, 8.251, 19.872], [3.98, 10.12, 23.707], [7.484, 7.678, 23.759], [3.924, 6.341, 20.157], [7.212, 3.381, 16.488], [4.1, 1.026, 20.011], [2.375, 6.857, 18.301], [7.484, 6.247, 22.232], [5.674, 0.658, 16.291], [6.807, 1.04, 17.937], [4.434, 3.541, 14.321], [5.713, 10.344, 19.437], [9.694, 1.891, 17.226], [9.129, 3.786, 17.088], [3.981, 7.68, 23.758], [3.984, 4.875, 23.704], [3.303, 4.983, 18.658], [3.154, 2.904, 15.966], [0.48, 10.121, 23.703], [3.983, 6.249, 22.232], [5.85, 7.003, 19.444], [6.98, 8.784, 19.545], [7.488, 2.434, 23.774], [3.985, 1.002, 22.245], [0.486, 4.877, 23.7], [0.415, 6.842, 17.724], [5.738, 10.088, 21.754], [2.235, 7.368, 21.935], [5.739, 3.584, 23.339], [2.237, 2.116, 21.95], [7.789, 1.512, 13.498], [5.734, 7.362, 21.942], [4.473, 8.66, 19.691], [2.232, 10.092, 21.749], [9.236, 4.841, 21.749], [2.237, 3.588, 23.335], [5.737, 2.113, 21.957], [2.279, 1.337, 19.14], [9.417, 9.833, 18.799], [9.235, 2.117, 21.953], [7.486, 0.999, 22.246], [0.386, 1.421, 20.007], [7.616, 6.48, 20.178], [4.824, 9.911, 17.44], [2.233, 8.832, 23.328], [1.988, 9.787, 18.911], [6.351, 3.12, 18.208], [0.483, 6.251, 22.227], [7.489, 4.874, 23.707], [9.228, 10.092, 21.752], [9.065, 1.219, 19.058], [2.532, 8.196, 19.861], [0.485, 7.681, 23.754], [4.482, 2.305, 13.783], [8.878, 9.558, 13.332], [0.488, 10.497, 16.771], [0.373, 7.395, 19.816], [7.893, 6.644, 17.265], [10.114, 8.749, 14.8], [2.93, 9.03, 16.685], [0.255, 3.976, 20.124], [10.477, 9.695, 11.935], [1.555, 2.799, 14.689], [3.159, 4.672, 16.716], [6.012, 5.001, 15.396], [8.902, 7.332, 17.999], [8.325, 3.416, 18.852]]}, "run_times": ["melt and quench of 2 cells with the learned potential PET-MAD, 64 runs (158 atoms): 3,214 to 6,331 s each on 4 vCPUs (AMD EPYC, Intel Xeon).", "r²SCAN relaxation, 126 runs (158 atoms): 135 to 856 s each on 16 vCPUs (AMD EPYC, Intel Xeon).", "HSE06 single point, 4 runs (158 atoms): 378 to 540 s each on 16 vCPUs (AMD EPYC)."]}